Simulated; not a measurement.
{"formula": "Fe(IO3)3", "space_group": "P6_3", "property": "lattice thermal conductivity", "of": {"temperature_K": 600}, "method": {"name": "the phonons' Boltzmann equation with three-phonon, four-phonon and isotope scattering but none by spins, and wave-like tunnelling between branches, on forces from r²SCAN", "program": "The DFT code, phono3py 4.13 and FourPhonon 1.3, with our own scripts for the force constants", "known_error": "In our test of r²SCAN near 300 K on 7 crystals with such strongly damped phonons, it was typically a factor of 1.4 from the measured value, and mostly too low. None of those was a metal or a magnet, or held hydrogen."}, "notes": ["The crystal is taken as perfectly ordered, and any mixing of its elements on one kind of site, as in a solid solution, would usually lower the conductivity, and greatly if their masses differ widely.", "The conductivity is a mean over directions, for the perfect lattice as it is at 0 K, whether or not that survives to this temperature.", "The force constants were fitted to the forces in 54 randomly displaced supercells, with Born charges found by perturbation theory with PBEsol+U, on the crystal as relaxed in that, with a U of 3.5 eV on Fe.", "The forces are those of the antiferromagnetic state that was calculated, at 0 K. Heat that the spins carry is left out, and so is their scattering of phonons. That scattering would lower the lattice's part, above all where the spins are disordered. In our test at 300 K, MnF₂, MnO and MnTe, and NiO and Fe₂O₃ with a U, came out at 0.7 to 1.4 times their measured conductivities, but Cr₂O₃ at 3.4 times.", "The strongest bonds set the cubic forces' share, which says little of a loosely held atom.", "The carriers' medians are weighted by the heat that each mode carries, and that of the free path needn't be the product of the other two. These medians follow whichever modes still carry the heat, so more scattering can raise them.", "Branches are counted from the lowest at each wavevector.", "The phonons' mesh has 225 wavevectors, and a listed mode's share of the heat is that of all its equivalent wavevectors together. The modes nearest Γ also stand for the longer waves that the mesh misses, so their shares, and those of the lowest frequencies, depend on the mesh. The four-phonon rates are sampled at random, so the lifetime and share of a mode that is scattered mostly that way can be far off.", "Tunnelling between branches is in the conductivity, and is left out of the shares of the heat and of the medians.", "An element's sites are numbered in the order in which the structure lists them.", "The heat capacity and the diffusivity too are the vibrations' alone.", "Wavevectors q are in the reciprocal axes of the conventional cell.", "The values leave out spin–orbit coupling.", "The remaining notes are on the crystal's structure and ground state.", "r²SCAN can choose the wrong magnetic order, or give one to a crystal that really has none."], "caution": "Some of these results are doubtful; see the notes after them.", "structure": {"cell": {"a": 9.277, "c": 5.251}, "sites": [["Fe", "2b", "1/3", "2/3", 0], ["I", "6c", 0.0216, 0.3363, 0.3621], ["O", "6c", 0.0503, 0.2229, 0.1112], ["O", "6c", 0.1273, 0.5466, 0.2169], ["O", "6c", 0.1885, 0.7115, 0.7705]], "relaxed_in": "r²SCAN", "starting_structure": "a calculated one from the Materials Project"}, "values": {"conductivity_W_per_m_K": 0.96, "conductivity_by_axis_W_per_m_K": {"a": 1.0, "b": 1.0, "c": 0.83}, "isotopically_pure_conductivity_W_per_m_K": 0.96, "conductivity_in_100_nm_grains_W_per_m_K": 0.89, "conductivity_by_axis_within_one_100_nm_grain_W_per_m_K": {"a": 0.95, "b": 0.95, "c": 0.77}, "frequency_below_which_heat_is_carried_in_100_nm_grains_cm-1": {"50%": 35, "90%": 157}, "percent_of_heat_by_the_lowest_three_branches_in_100_nm_grains": 70, "lattice_thermal_diffusivity_mm2_per_s": 0.38, "isochoric_heat_capacity_MJ_per_m3_K": 2.54, "heat_carriers": {"median_free_path_nm": 7.7, "median_speed_km_per_s": 1.8, "median_lifetime_ps": 3.8, "percent_of_heat_capacity_that_carries_half_the_heat": 0.53}, "frequency_below_which_heat_is_carried_cm-1": {"50%": 32, "90%": 125}, "percent_of_heat_by_frequency_cm-1": {"0 to 50": 71, "50 to 100": 17, "100 to 150": 3, "150 to 200": 1, "200 to 250": 2, "250 to 300": 1, "over 300": 4}, "percent_of_heat_by_branch": {"1": 29, "2": 21, "3": 24, "4": 3, "5": 4, "6": 2, "7 to 78": 18}, "modes_that_carry_the_most_heat": [{"branch": 1, "at": "q = (1/5, 0, 1/9)", "equivalent_wavevectors": 12, "frequency_cm-1": 18, "speed_km_per_s": 2.0, "lifetime_ps": 15, "percent_of_heat": 11.2}, {"branch": 3, "at": "q = (1/5, 0, 0)", "equivalent_wavevectors": 6, "frequency_cm-1": 31, "speed_km_per_s": 3.5, "lifetime_ps": 6.5, "percent_of_heat": 8.8}, {"branch": 3, "at": "q = (0, 0, 1/9)", "equivalent_wavevectors": 2, "frequency_cm-1": 22, "speed_km_per_s": 3.0, "lifetime_ps": 19, "percent_of_heat": 5.5}, {"branch": 2, "at": "q = (1/5, 0, 0)", "equivalent_wavevectors": 6, "frequency_cm-1": 21, "speed_km_per_s": 2.2, "lifetime_ps": 9.6, "percent_of_heat": 4.9}, {"branch": 1, "at": "q = (1/5, 0, 0)", "equivalent_wavevectors": 6, "frequency_cm-1": 17, "speed_km_per_s": 1.9, "lifetime_ps": 12, "percent_of_heat": 4.7}, {"branch": 3, "at": "q = (1/5, 0, 1/9)", "equivalent_wavevectors": 12, "frequency_cm-1": 40, "speed_km_per_s": 2.7, "lifetime_ps": 3.6, "percent_of_heat": 4.7}, {"branch": 2, "at": "q = (1/5, 0, 1/9)", "equivalent_wavevectors": 12, "frequency_cm-1": 22, "speed_km_per_s": 1.8, "lifetime_ps": 6.6, "percent_of_heat": 3.9}, {"branch": 1, "at": "q = (1/5, 1/5, 1/9)", "equivalent_wavevectors": 12, "frequency_cm-1": 30, "speed_km_per_s": 1.7, "lifetime_ps": 4.7, "percent_of_heat": 2.0}], "heat_capacity_weighted_anharmonic_linewidth_percent_of_frequency": 6.1, "cubic_forces_at_classical_thermal_displacements_percent_of_harmonic": 24, "four_phonon_percent_of_heat_carrying_phonons_scattering": 17, "tunnelling_percent_of_conductivity": 48}, "ground_state": {"method": "r²SCAN", "program": "dft", "energy_above_hull_meV_per_atom": 0, "magnetic_order": "antiferromagnetic"}, "notes_on_the_results": {"notes": ["The conductivity would be 12% higher without four-phonon scattering, and unchanged in the relaxation-time approximation.", "Our own correction for the longest sound waves, which phono3py's mesh samples poorly, gives 9% of the conductivity.", "The grains' walls are taken to scatter every phonon. The conductivity in grains includes 0.46 W/(m K) of tunnelling, which was calculated again with the walls' scattering added to the modes' widths. The values by axis within one grain include tunnelling.", "Tunnelling isn't calculated again for the mean values without four-phonon scattering and with one isotope of each element, but is held at 0.46 W/(m K).", "By the fitted force constants, the lowest optical mode at Γ is 61 cm⁻¹, with 56% of its kinetic energy on I, 34% on O (23% on O1) and 10% on Fe; and the lowest mode of the waves that double the cell, at M, is 32 cm⁻¹, moving the atoms mostly perpendicular to c, with 66% of its kinetic energy on I, 24% on O and 10% on Fe. Under 40 cm⁻¹ the fit can be off by tens of cm⁻¹, and can hide a weak instability. A mode can be low because its atoms are heavy, so these shares needn't show which atom is held most loosely.", "At 600 K its phonons are strongly damped. Heat then also shifts their frequencies, which is left out, and can change the value by a third or more.", "A separate calculation of its harmonic spectrum, by frozen waves, found no imaginary mode at its own wavevectors.", "The remaining notes are on the crystal's structure and ground state.", "Without a U, the gap in r²SCAN of a compound with moments on an open d shell can be several times too narrow."]}, "run_times": {"this_property": ["Drawing of randomly displaced supercells: 2 s on 4 vCPUs (AMD EPYC).", "r²SCAN single point, 58 runs (spin-polarised): from 18 s (104 atoms, 4 k-points) to 3.0 min (130 atoms, 12 k-points) on 16 vCPUs, summing to 51 min.", "PBEsol+U single point (26 atoms, 45 k-points, spin-polarised): 36 s on 4 vCPUs (AMD EPYC).", "PBEsol+U single point (26 atoms, 112 k-points, spin-polarised): 17 s on 16 vCPUs (Intel Xeon).", "PBEsol+U relaxation (26 atoms, 45 k-points, spin-polarised, 9 steps): 42 s on 16 vCPUs (AMD EPYC).", "PBEsol+U single point with band energies, 3 runs (26 atoms, 112 k-points, spin-polarised): from 34 s (bands at 61 k-points) to 60 s (bands at 84 k-points) on 16 vCPUs (AMD EPYC), summing to 2.2 min.", "PBEsol+U DFPT permittivity and Born charges with their ground state (26 atoms, 54 k-points, further k-points of its own for the field's response, spin-polarised): 2.2 min on 16 vCPUs (AMD EPYC).", "phono3py and FourPhonon, phonon Boltzmann transport with three-phonon scattering and randomly sampled four-phonon processes, after a fit of force constants to given forces (26 atoms, 225 three-phonon q-points): 3.5 min on 16 vCPUs (Intel Xeon).", "Together these used 16 vCPU-hours."]}}